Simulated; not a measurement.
{"formula": "SrCa3O4", "space_group": "Pm-3m", "property": "infrared spectrum", "method": {"name": "r²SCAN, from the harmonic vibrations at Γ and the Born charges", "program": "dft", "known_error": "In our tests of r²SCAN on 200 measured infrared and Raman lines of 41 crystals, half of the frequencies were within 1.6% and nine in ten within 7%, soft ones worst, but no intensity was compared with a measurement."}, "notes": ["Only a few kinds of bond are examined in naming a mode's motion, so it may also stretch others.", "The lines are at their harmonic, transverse frequencies. Stability away from Γ wasn't calculated. Intensities are areas, averaged over directions and for a mole of the formula as it's written. A relative one has the largest as 100, and is null where symmetry forbids the line. Only the main shares of the kinetic energy are given.", "The remaining notes are on the crystal's structure and ground state.", "The gap in r²SCAN is typically 20 to 30% too narrow, by our tests."], "structure": {"cell": {"a": 4.901}, "sites": [["Sr", "1a", 0, 0, 0], ["Ca", "3c", 0, 0.5, 0.5], ["O", "1b", 0.5, 0.5, 0.5], ["O", "3d", 0.5, 0, 0]], "relaxed_in": "r²SCAN", "starting_structure": "a calculated one from the Materials Project"}, "values": {"infrared_active_lines": 5, "strongest_line_cm-1": 220, "its_intensity_km_per_mol": 4203, "total_intensity_km_per_mol": 5436, "highest_polar_longitudinal_frequency_cm-1": 545, "lines": [{"frequency_cm-1": 153, "symmetry": "T1u", "relative_intensity": 4, "raman_active": false, "kinetic_energy": "Sr 46%, Ca 34%, O 20%"}, {"frequency_cm-1": 196, "symmetry": "T2u", "relative_intensity": null, "raman_active": false, "kinetic_energy": "Ca 96%"}, {"frequency_cm-1": 220, "symmetry": "T1u", "relative_intensity": 100, "raman_active": false, "kinetic_energy": "O 61%, Ca 38%", "motion": "stretches Ca–O"}, {"frequency_cm-1": 228, "symmetry": "T2u", "relative_intensity": null, "raman_active": false, "kinetic_energy": "O 96%", "motion": "stretches Ca–O"}, {"frequency_cm-1": 248, "symmetry": "T1u", "relative_intensity": 2, "raman_active": false, "kinetic_energy": "Ca 62%, O 31%", "motion": "stretches Ca–O"}, {"frequency_cm-1": 333, "symmetry": "T1u", "relative_intensity": 5, "raman_active": false, "kinetic_energy": "O 73%, Ca 17%"}, {"frequency_cm-1": 406, "symmetry": "T1u", "relative_intensity": 18, "raman_active": false, "kinetic_energy": "O 92%", "motion": "stretches Sr–O"}]}, "ground_state": {"method": "r²SCAN", "program": "dft", "energy_above_hull_meV_per_atom": 45, "magnetic_order": "none"}, "notes_on_the_results": {"notes": ["By symmetry, the optical modes are 5T1u, seen in infrared spectra alone; and 2T2u, seen in neither.", "The Born charges, as means over directions and each element's atoms, are 2.42 for Sr, 2.33 for Ca and −2.35 for O. A flat surface's strongest phonon polariton, at which the permittivity is −1, lies at 503 cm⁻¹."]}, "run_times": {"this_property": ["r²SCAN DFPT Γ-point phonons, permittivity and Born charges with their ground state (8 atoms, 5×5×5 k-mesh, further k-points of its own for the field's response): 37 s on 4 vCPUs (Intel Xeon Platinum 8375C)."]}}